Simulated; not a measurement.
{"material": "Ca2Pd2Cd", "space_group": "Immm (71)", "method": "Plane-wave PAW DFT in our DFT code, on a perfect, fully ordered crystal, which may really be disordered, or stable only at another pressure or temperature. The main method, r²SCAN, relaxed it at 0 K within its space group, and searched its primitive cell for a lower electronic or magnetic state. Its Fermi surface is in r²SCAN, PBEsol, LAK (the meta-GGA of Lebeda, Aschebrock and Kümmel), HSE06 and r²SCAN with spin–orbit coupling, all from that structure and any moments, with no further search. Spin–orbit coupling is left out unless it's named. The interpolated bands were cut into sheets at a row of energies, for a thermal mean at 295 K, and Chambers's formula was summed over the electrons' semiclassical orbits on them, without magnetic breakdown. Except in any section on phonons, the scattering isn't calculated. Every state is assumed to have either the same mean free path λ or the same relaxation time, whose size then cancels from the weak-field Hall coefficient. In r²SCAN, PBEsol, LAK, HSE06 and r²SCAN with spin–orbit coupling the sheets are the program's coarser ones, since the run with the usual ones failed. The Hall tensors for assumed scattering in r²SCAN, PBEsol, LAK, HSE06 and r²SCAN with spin–orbit coupling, at 295 K, and any bands' parts of them, come instead from further runs, in which our own code summed the weak-field limit of Chambers's formula over the sheets' triangles, with no orbits. Those sheets were cut at the usual accuracy.", "definitions": "The Hall tensor R is that of E = (R B) × J, and is negative for electrons. Its mean is a third of its trace. The Hall density is 1/|eR|, from that mean, and counts the carriers only for a single round pocket. ρλ is the resistivity times an equal path, and its mean is that of the mean conductivity. The Hall mobility is the size of the mean R over the mean resistivity, so in an anisotropic metal it mixes directions. It's left out where the anisotropy is extreme, or puts it above the mobility for every choice of axes. The ballistic conductance is per area of the named plane. x lies along a, y in the plane of a and b, and z at right angles to both.", "tests": "Our tests, as shares of a Hall tensor's largest component (or of 0.5e-10 m³/C, if that is more), for assumed scattering: in the main method, finer meshes and sheets moved about 4,000 metals' tensors at 0 K by a median 0.3%, about one in 100 by over 10%, and the worst by 56%. Our own sum over the triangles stands in for the orbits where the usual sheets failed, where ρλ differs over tenfold between directions, or where the tensors at 0 and 295 K lie very far apart. In PBEsol, VASP with BoltzTraP2 repeated 131 cells of up to 8 atoms within a median 2.5% for equal paths and 5% for equal times, though a tenth were over about 20% off, and the worst 73%. The finer settings moved the mean transverse magnetoresistance at 100 T nm by a median 0.3% of itself and up to 20%, where it's over 0.001%. HSE06's k-mesh is twice as coarse as the others', and neither it nor the phonons' meshes were tested.", "lab_check": "Our Hall coefficients missed their lab check, which was fixed beforehand for equal paths. In 15 nonmagnetic compounds at room temperature, two of them silicides and none an aluminide, the main method's differed from the measured ones by a median 59%, with one sign wrong, and 5 of 14 elements' signs were wrong too. For equal times the compounds' differed by 57%, with no sign wrong. With the phonons' own scattering they differed by 39%, with no sign wrong, in the 14 that gave a value. Most of the measurements are of films or were read off figures, and three doubtful ones were left out. Other studies of three of our worst misses, which we looked for only afterwards, differ from those used by up to tenfold and lie nearer to ours, so these figures may overstate our errors up to twofold.", "series": ["Crystals in Immm with 2 Ca, 2 Pd and 1 X in the primitive cell: Hall coefficients"], "doubts": ["Some of these results are doubtful; see the notes after them."], "with_the_phonons'_scattering": "Its phonons weren't calculated, so its stability is unchecked too.", "Hall_coefficient_at_295_K_for_assumed_scattering_1e-10_m3_C": {"r²SCAN": {"equal_mean_free_paths": {"field along a": -0.145, "field along b": -0.166, "field along c": -0.857, "mean": -0.389}, "equal_relaxation_times": {"field along a": -1.27, "field along b": -0.997, "field along c": -1.78, "mean": -1.35}}, "PBEsol": {"equal_mean_free_paths": {"field along a": 0.047, "field along b": 0.057, "field along c": -0.724, "mean": -0.207}, "equal_relaxation_times": {"field along a": -1.06, "field along b": -0.927, "field along c": -1.31, "mean": -1.1}}, "LAK": {"equal_mean_free_paths": {"field along a": -0.082, "field along b": -0.189, "field along c": -0.744, "mean": -0.338}, "equal_relaxation_times": {"field along a": -1.19, "field along b": -1.0, "field along c": -2.42, "mean": -1.54}}, "HSE06": {"equal_mean_free_paths": {"field along a": -0.169, "field along b": -0.537, "field along c": -0.758, "mean": -0.488}, "equal_relaxation_times": {"field along a": -1.53, "field along b": -1.2, "field along c": -1.68, "mean": -1.47}}, "r²SCAN with spin–orbit coupling": {"equal_mean_free_paths": {"field along a": -0.175, "field along b": -0.281, "field along c": -0.843, "mean": -0.433}, "equal_relaxation_times": {"field along a": -1.3, "field along b": -1.07, "field along c": -1.68, "mean": -1.35}}}, "its_mean_for_equal_paths": {"sign": "All 5 methods with a value have it negative, though they share that assumption.", "range_across_methods_1e-10_m3_C": 0.281, "as_percent_of_their_mean_size": 76.0}, "from_that_mean": {"r²SCAN": {"sign": "as of electrons", "Hall_density_1e22_per_cm3": 16.0, "Hall_density_per_atom": 3.63, "Hall_mobility_for_each_nm_of_path_cm2_V_s": 0.276}, "PBEsol": {"sign": "as of electrons", "Hall_density_1e22_per_cm3": 30.2, "Hall_density_per_atom": 6.84, "Hall_mobility_for_each_nm_of_path_cm2_V_s": 0.146}, "LAK": {"sign": "as of electrons", "Hall_density_1e22_per_cm3": 18.5, "Hall_density_per_atom": 4.18, "Hall_mobility_for_each_nm_of_path_cm2_V_s": 0.239}, "HSE06": {"sign": "as of electrons", "Hall_density_1e22_per_cm3": 12.8, "Hall_density_per_atom": 2.89, "Hall_mobility_for_each_nm_of_path_cm2_V_s": 0.35}, "r²SCAN with spin–orbit coupling": {"sign": "as of electrons", "Hall_density_1e22_per_cm3": 14.4, "Hall_density_per_atom": 3.27, "Hall_mobility_for_each_nm_of_path_cm2_V_s": 0.306}}, "by_band_in_r²SCAN_for_equal_paths": {"about": "The bands near the Fermi level, upwards in energy, but for those with next to no part. Two that a screw axis sticks together on a face of the zone count as one.", "bands": [{"percent_of_the_conductivity": 1.2, "part_of_the_mean_Hall_coefficient_1e-10_m3_C": 0.315}, {"percent_of_the_conductivity": 48.5, "part_of_the_mean_Hall_coefficient_1e-10_m3_C": 0.802}, {"percent_of_the_conductivity": 50.2, "part_of_the_mean_Hall_coefficient_1e-10_m3_C": -1.41}, {"percent_of_the_conductivity": 0.1, "part_of_the_mean_Hall_coefficient_1e-10_m3_C": -0.095}]}, "magnetoresistance": {"about": "The rise of the resistivity in a field, in % and to no finer than 0.001, for equal paths. It depends only on the field times the path. A mean is over fields and currents along x, y and z. These values have no lab check.", "transverse_mean": {"r²SCAN": {"100 T nm": 1.3, "1000 T nm": 32.0}, "PBEsol": {"100 T nm": 1.3, "1000 T nm": 32.0}, "LAK": {"100 T nm": 1.4, "1000 T nm": 33.0}, "HSE06": {"100 T nm": 1.4, "1000 T nm": 33.0}, "r²SCAN with spin–orbit coupling": {"100 T nm": 1.3, "1000 T nm": 32.0}}, "longitudinal_mean": {"r²SCAN": {"100 T nm": 0.66, "1000 T nm": 12.0}, "PBEsol": {"100 T nm": 0.67, "1000 T nm": 13.0}, "LAK": {"100 T nm": 0.69, "1000 T nm": 13.0}, "HSE06": {"100 T nm": 0.71, "1000 T nm": 12.0}, "r²SCAN with spin–orbit coupling": {"100 T nm": 0.59, "1000 T nm": 12.0}}, "in_r²SCAN_at_100_T_nm": {"field along x": {"current along x": 0.7, "current along y": 0.78, "current along z": 0.56}, "field along y": {"current along x": 1.7, "current along y": 0.61, "current along z": 1.1}, "field along z": {"current along x": 2.5, "current along y": 1.5, "current along z": 0.67}}}, "Fermi_surface": {"r²SCAN": {"rho_lambda_1e-16_ohm_m2": {"along a": 10.6, "along b": 15.3, "along c": 18.8, "mean": 14.1}, "mean_speed_1e5_m_s": 7.76, "ballistic_conductance_1e15_S_m2": {"(001)": 0.401, "(100)": 0.609, "(010)": 0.508, "(110)": 0.588, "(101)": 0.606, "(011)": 0.491, "(111)": 0.578}}, "PBEsol": {"rho_lambda_1e-16_ohm_m2": {"along a": 10.6, "along b": 15.5, "along c": 18.6, "mean": 14.1}, "mean_speed_1e5_m_s": 7.39, "ballistic_conductance_1e15_S_m2": {"(001)": 0.403, "(100)": 0.609, "(010)": 0.502, "(110)": 0.583, "(101)": 0.606, "(011)": 0.489, "(111)": 0.575}}, "LAK": {"rho_lambda_1e-16_ohm_m2": {"along a": 10.9, "along b": 15.2, "along c": 18.2, "mean": 14.1}, "mean_speed_1e5_m_s": 7.85, "ballistic_conductance_1e15_S_m2": {"(001)": 0.411, "(100)": 0.592, "(010)": 0.505, "(110)": 0.581, "(101)": 0.594, "(011)": 0.492, "(111)": 0.574}}, "HSE06": {"rho_lambda_1e-16_ohm_m2": {"along a": 10.4, "along b": 15.9, "along c": 17.8, "mean": 13.9}, "mean_speed_1e5_m_s": 9.24, "ballistic_conductance_1e15_S_m2": {"(001)": 0.422, "(100)": 0.621, "(010)": 0.498, "(110)": 0.589, "(101)": 0.619, "(011)": 0.488, "(111)": 0.582}}, "r²SCAN with spin–orbit coupling": {"rho_lambda_1e-16_ohm_m2": {"along a": 10.7, "along b": 15.2, "along c": 18.9, "mean": 14.1}, "mean_speed_1e5_m_s": 7.69, "ballistic_conductance_1e15_S_m2": {"(001)": 0.398, "(100)": 0.604, "(010)": 0.507, "(110)": 0.586, "(101)": 0.601, "(011)": 0.49, "(111)": 0.576}}}, "at_0_K": {"Hall_coefficient_1e-10_m3_C": {"r²SCAN": {"equal_mean_free_paths": {"field along a": 0.123, "field along b": 0.486, "field along c": -0.769, "mean": -0.054}, "equal_relaxation_times": {"field along a": -1.25, "field along b": -0.886, "field along c": -2.01, "mean": -1.38}}}, "largest_change_of_a_component_with_finer_meshes_and_sheets_in_r²SCAN": {"equal_mean_free_paths": {"1e-10_m3_C": 0.004, "percent_of_the_largest_component": 0.6}, "equal_relaxation_times": {"1e-10_m3_C": 0.004, "percent_of_the_largest_component": 0.2}}}, "copper_calculated_likewise": {"Hall_coefficient_at_295_K_1e-10_m3_C": {"with_the_phonons'_scattering": {"r²SCAN": -0.399, "PBEsol": -0.389, "RPBE": -0.477}, "equal_mean_free_paths": {"r²SCAN": -0.357, "PBEsol": -0.358, "LAK": -0.35, "HSE06": -0.375}, "equal_relaxation_times": {"r²SCAN": -0.452, "PBEsol": -0.453, "LAK": -0.444, "HSE06": -0.472}}, "transverse_magnetoresistance_at_100_T_nm_percent": {"r²SCAN": 0.027, "PBEsol": 0.027, "LAK": 0.027, "HSE06": 0.028}}, "structure_in_r²SCAN": {"conventional_cell": {"lengths_A": [4.4638, 5.8923, 8.6059], "angles_deg": [90.0, 90.0, 90.0]}, "primitive_vectors_A": [[-2.2319, 2.9461, 4.3029], [2.2319, -2.9461, 4.3029], [2.2319, 2.9461, -4.3029]], "fractional_sites": [["Ca", 0.2985, 0.2985, 0.0], ["Ca", 0.7015, 0.7015, 0.0], ["Pd", 0.2699, 0.0, 0.2699], ["Pd", 0.7301, 0.0, 0.7301], ["Cd", 0.0, 0.5, 0.5]]}, "notes_on_the_results": {"doubts": ["In HSE06 the program warned of a possible lower state, with a gap or unpaired spins, though true metals can get that warning too. None was searched for.", "In r²SCAN its bands' parts of the mean Hall coefficient for equal paths nearly cancel, so unequal scattering could change even its sign."]}, "run_times": ["r²SCAN relaxation of the crystal, with a search for lower electronic states, in our DFT code (5 atoms): 1,029 s on 32 vCPUs (Intel Xeon).", "r²SCAN Fermi sheets at 295 K, with their orbits in a magnetic field, in our DFT code, in which at least one calculation stopped for want of memory: 71 s on 16 vCPUs (AMD EPYC).", "r²SCAN Fermi sheets at 295 K, with their orbits in a magnetic field, in our DFT code (5 atoms): 67 s on 16 vCPUs (Intel Xeon).", "r²SCAN Fermi sheets at 0 K, with their orbits in a magnetic field, in our DFT code, 2 runs (5 atoms): 86 to 108 s each on 16 vCPUs (AMD EPYC, Intel Xeon).", "PBEsol Fermi sheets at 295 K, with their orbits in a magnetic field, in our DFT code, in which at least one calculation stopped for want of memory: 41 s on 16 vCPUs (AMD EPYC).", "PBEsol Fermi sheets at 295 K, with their orbits in a magnetic field, in our DFT code (5 atoms): 56 s on 16 vCPUs (Intel Xeon).", "LAK Fermi sheets at 295 K, with their orbits in a magnetic field, in our DFT code, in which at least one calculation stopped for want of memory: 53 s on 16 vCPUs (AMD EPYC).", "LAK Fermi sheets at 295 K, with their orbits in a magnetic field, in our DFT code (5 atoms): 68 s on 16 vCPUs (Intel Xeon).", "HSE06 Fermi sheets at 295 K, with their orbits in a magnetic field, in our DFT code, in which at least one calculation stopped for want of memory: 115 s on 16 vCPUs (Intel Xeon).", "HSE06 Fermi sheets at 295 K, with their orbits in a magnetic field, in our DFT code (5 atoms): 53 s on 16 vCPUs (AMD EPYC).", "r²SCAN with spin–orbit coupling Fermi sheets at 295 K, with their orbits in a magnetic field, in our DFT code, in which at least one calculation stopped for want of memory: 106 s on 16 vCPUs (AMD EPYC).", "r²SCAN with spin–orbit coupling Fermi sheets at 295 K, with their orbits in a magnetic field, in our DFT code (5 atoms): 171 s on 16 vCPUs (Intel Xeon).", "r²SCAN Fermi sheets at 295 K, for the sum over their triangles, in our DFT code (5 atoms): 244 s on 16 vCPUs (AMD EPYC).", "PBEsol Fermi sheets at 295 K, for the sum over their triangles, in our DFT code (5 atoms): 153 s on 16 vCPUs (AMD EPYC).", "LAK Fermi sheets at 295 K, for the sum over their triangles, in our DFT code (5 atoms): 183 s on 16 vCPUs (AMD EPYC).", "HSE06 Fermi sheets at 295 K, for the sum over their triangles, in our DFT code (5 atoms): 451 s on 16 vCPUs (AMD EPYC).", "r²SCAN with spin–orbit coupling Fermi sheets at 295 K, for the sum over their triangles, in our DFT code (5 atoms): 564 s on 16 vCPUs (AMD EPYC)."]}